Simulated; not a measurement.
{"formula": "La3Co2Ge4", "space_group": "C2/m", "property": "Bader charges", "method": {"name": "r²SCAN, with Bader's analysis of the density", "program": "our DFT code", "known_error": "In our tests on over 100 crystals, our DFT code's and VASP's mean charges of an element differed by 0.01 e in the median, and by about 0.3 e at most, in perchlorates, where our DFT code's match a calculation with all the electrons."}, "notes": ["Sites are numbered by element in the order of the structure's list, and are given only where an element's atoms differ by 0.05 e or more.", "A Bader charge is not an oxidation state: in a salt it's usually smaller, and in an alloy it also counts how the atoms share the space.", "Our own script averages the atoms' charges, and gives any maximum of the density on a bond between two like atoms of a non-metal or metalloid to those atoms.", "Electrons between the atoms, as in an electride, count as an atom's unless the density has a maximum there.", "The remaining notes are on the crystal's structure and ground state.", "r²SCAN puts the magnetic metals Cr, Fe and Co too low in energy beside many of their compounds, so one that has been made can seem unstable, most of all where that element is among its competing phases.", "r²SCAN can give a metal moments that are too large, or that the real one lacks, and can choose the wrong order."], "caution": "The crystal's structure or ground state is in some doubt; see the notes after the results.", "structure": {"cell": {"a": 11.419, "b": 4.222, "c": 8.473, "beta": 99.03}, "sites": [["La", "2a", 0, 0, 0], ["La", "4i", 0.3455, 0, 0.339], ["Co", "4i", 0.396, 0, 0.7216], ["Ge", "4i", 0.0624, 0, 0.3777], ["Ge", "4i", 0.2792, 0, 0.9254]], "relaxed_in": "r²SCAN", "starting_structure": "a calculated one from the Alexandria database"}, "values": {"mean_charges_e": {"La": 1.51, "Co": -0.46, "Ge": -0.9}, "charges_of_unlike_sites_e": {"Ge1": -0.96, "Ge2": -0.85}, "mean_basin_volumes_Å3": {"La": 22.8, "Co": 18.2, "Ge": 24.2}}, "ground_state": {"method": "r²SCAN", "program": "our DFT code", "energy_above_hull_meV_per_atom": 44, "magnetic_order": "antiferromagnetic"}, "notes_on_the_results": {"notes": ["The remaining notes are on the crystal's structure and ground state.", "Another structure of this formula, one built by analogy in space group C2/m too but with its atoms arranged differently, lies 10 meV per atom below the crystal.", "A non-collinear magnetic order, of which none was calculated, is likely to be lower.", "In its magnetic order, a distortion strains the crystal by up to 0.3% and shifts atoms by up to 0.03 Å, which is averaged out in the structure that is given."]}, "run_times": {"this_property": ["Our DFT code, r²SCAN single point with Bader charges (18 atoms, 240 k-points, spin-polarised): 2.8 min on 16 vCPUs (AMD EPYC)."]}}